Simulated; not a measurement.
{"formula": "IO2F", "space_group": "P2_12_12_1", "property": "surface energy and band edges", "of": {"face": "(1 0 1)", "termination": "F, with O at 0.58 Å beneath it as cut"}, "method": {"name": "r²SCAN+rVV10 on a slab, with HSE06 for the band edges that are marked so", "program": "dft", "known_error": "In our tests on ten faces, ionisation energies were on average 0.4 eV off in HSE06 and 0.8 in r²SCAN, and up to 1.1 and 1.7 too low (MgO), and seven faces' affinities 0.3 and 0.4 eV off on average, and up to 0.9 and 1.2; the surface energy is untested."}, "notes": ["Layers, chains or molecules can stay where the learned potential left them, with forces under the limit, so the outer atoms' moves are unsure.", "The cut isn't flat, but goes round some atoms.", "The cut breaks no bond between nearest neighbours.", "The slab is bare and stoichiometric. A learned potential (PET-OMat) chose its cut and starting positions, from which r²SCAN+rVV10 relaxed it, with its middle held. A reconstruction may have been missed.", "The remaining notes are on the crystal's structure and ground state.", "The gap of a halide in r²SCAN+rVV10 is typically 25 to 35% too narrow, by our tests.", "With spin–orbit coupling a gap in r²SCAN+rVV10 is usually too narrow, so it needn't be nearer the real one than the gap without."], "values": {"surface_energy_J_per_m2": 0.33, "ionisation_energy_eV": 7.69, "electron_affinity_eV": 4.3, "ionisation_energy_hse06_eV": 8.35, "electron_affinity_hse06_eV": 4.08, "gap_at_face_eV": 3.39, "tensile_surface_stress_averaged_over_directions_N_per_m": 0.1, "outer_atoms_move_out_from_slab_middle_A": {"F": 0.01}}, "structure": {"cell": {"a": 5.341, "b": 5.613, "c": 7.572}, "sites": [["I", "4a", 0.2092, 0.1071, 0.1677], ["O", "4a", 0.0696, 0.4479, 0.2567], ["O", "4a", 0.1031, 0.1682, 0.9488], ["F", "4a", 0.1313, 0.1793, 0.5808]], "relaxed_in": "r²SCAN+rVV10", "starting_structure": "a measured one from the Crystallography Open Database", "slab": {"atoms": 80, "thickness_A": 21.8, "surface_cell": {"a": 5.61, "b": 9.27, "gamma": 90.0}}}, "ground_state": {"method": "r²SCAN+rVV10", "program": "dft", "energy_above_hull_meV_per_atom": 0, "magnetic_order": "none"}, "notes_on_the_results": {"notes": ["The values leave out spin–orbit coupling, which takes the crystal's gap from 3.39 to 3.10 eV, and can move both band edges.", "The remaining notes are on the crystal's structure and ground state.", "An estimate puts this formula's other structure higher. It rests on a stored DFT result in the DFT code's r²SCAN, shifted by a fit to the scale of the DFT code's r²SCAN+rVV10. Only the shift depends on a structure that a learned potential relaxed."]}, "run_times": {"this_property": ["The learned potential PET-OMat, first guess at the structure, which DFT may not use (16 atoms): 8 s on 4 vCPUs (AMD EPYC).", "The learned potential PET-OMat, screening and relaxations of candidate slabs, 3 runs (at most 128 atoms): from 87 s (1 face) to 15 min (13 faces) on 16 vCPUs (AMD EPYC), summing to 19 min.", "r²SCAN+rVV10 relaxation in a fixed cell, 6 runs (cell with vacuum): from 21 s (32 atoms, 9 k-points, 8 steps) to 47 s (80 atoms, 6 k-points, 7 steps) on 16 vCPUs (AMD EPYC), summing to 2.7 min.", "r²SCAN+rVV10 single point, 7 runs (cell with vacuum): from 13 s (48 atoms, 6 k-points) to 39 s (80 atoms, 12 k-points) on 16 vCPUs (AMD EPYC), summing to 2.4 min.", "r²SCAN+rVV10 single point, 5 runs: from 15 s (16 atoms, 60 k-points) to 29 s (32 atoms, 6 k-points, cell with vacuum) on 4 vCPUs (AMD EPYC), summing to 1.8 min.", "r²SCAN+rVV10 single point with band energies, 3 runs (cell with vacuum): from 45 s (48 atoms, 12 k-points, bands at 22 k-points) to 88 s (80 atoms, 12 k-points, bands at 18 k-points) on 16 vCPUs (AMD EPYC), summing to 3.1 min.", "r²SCAN+rVV10 single point with band energies, 2 runs (16 atoms, bands at 1 k-point): 10 s (24 k-points) and 11 s (32 k-points) on 4 vCPUs (AMD EPYC).", "HSE06 single point with band energies (16 atoms, 24 k-points, bands at 1 k-point): 12 s on 16 vCPUs (AMD EPYC).", "HSE06 single point, 3 runs (cell with vacuum): from 44 s (32 atoms, 9 k-points) to 93 s (48 atoms, 6 k-points) on 16 vCPUs (AMD EPYC), summing to 3.2 min.", "Together these used 8.2 vCPU-hours.", "These runs were for 3 cuts of its faces together."]}}